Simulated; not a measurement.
{"formula": "K2NaCeCl6", "space_group": "P2_1/c", "property": "relaxed structure and formation energy", "method": {"name": "r²SCAN+U (U = 1 eV on Ce)", "program": "dft", "known_error": "On oxides and halides of Ce and uranium in our tests, it missed measured formation enthalpies by 0.04 eV per atom on average."}, "notes": ["A learned potential took the relaxation's first steps, and DFT finished it. No distortion of lower symmetry was looked for, except any that an order of spins or orbitals brings, so the crystal may be unstable against one.", "The hull is built from a list of measured and predicted phases of these elements, in the same method. Most of those were relaxed by a learned potential and then loosely by DFT, which in a few left the potential's cell as it was.", "The energies of the metals with a U, and of O₂, F₂ and Cl₂, each have a shift that is fitted to measured formation enthalpies.", "A label such as Cl1 counts that element's sites, in the structure's order.", "The formation energy is relative to bcc K, bcc Na, Ce's fitted energy and Cl₂'s fitted energy.", "The electrons with a U may settle in several states, and this is the lowest that a search found in this cell. The moment on Ce is the spin alone, without the orbital moment, which opposes the spin and is usually larger.", "In our tests on UO₂, CeO₂ and CeF₃, the gap in r²SCAN+U was about 1 to 3 eV too narrow (against the measured gaps in Chen and Kaltsoyannis, J. Phys. Chem. C 126, 11426, 2022; Lukens et al., Chemical Science, 2023; and Itoh et al., Journal of Luminescence, 2009).", "r²SCAN+U can choose the wrong magnetic order, or give one to a crystal that really has none."], "caution": "Some of these results are doubtful; see the notes after them.", "values": {"formation_energy_eV_per_atom": -2.407, "energy_above_hull_meV_per_atom": 27, "band_gap_eV": 2.17, "gap_is_direct": true, "least_direct_gap_eV": 2.17, "density_g_per_cm3": 2.54, "volume_Å3_per_atom": 29.67, "magnetic_order": "ferromagnetic", "kind_of_order_is_decided_in_this_method": false, "net_moment_μB_per_formula_unit": 1.0, "dimensions_of_bonding": 3, "is_polar": false, "nearest_neighbours_Å": {"Ce–Cl": 2.76, "Na–Cl": 2.79, "K–Cl": 3.14}, "neighbours": {"K": "8 Cl at 3.14 to 3.82 Å [1 more Cl at 4.38 Å]", "Na": "6 Cl (2 at 2.79 and 4 at 2.81 Å) [NaCl₆ octahedron]", "Ce": "6 Cl (4 at 2.76 and 2 at 2.77 Å) [CeCl₆ octahedron]", "Cl1": "1 Ce at 2.76 Å, 1 Na at 2.81 Å and 3 K (1 at 3.16, 1 at 3.38 and 1 at 3.65 Å)", "Cl2": "1 Ce at 2.77 Å, 1 Na at 2.81 Å and 3 K (1 at 3.18, 1 at 3.35 and 1 at 3.82 Å)", "Cl3": "1 Ce at 2.76 Å, 1 Na at 2.79 Å and 2 K at 3.14 and 3.16 Å"}, "lowest_mixture_of_other_formulas": [{"formula": "K2CeCl5", "space_group": "Pnma", "share_of_atoms": 0.8, "formation_energy_eV_per_atom": -2.52, "structure_is_from": "the Materials Project"}, {"formula": "NaCl", "space_group": "Fm-3m", "share_of_atoms": 0.2, "formation_energy_eV_per_atom": -2.086, "structure_is_from": "the Materials Project"}], "energy_above_that_mixture_meV_per_atom": 27}, "structure": {"cell": {"a": 7.302, "b": 7.727, "c": 12.677, "beta": 123.94}, "sites": [["K", "4e", 0.2188, 0.0753, 0.7459], ["Na", "2a", 0, 0, 0], ["Ce", "2d", 0.5, 0, 0.5], ["Cl", "4e", 0.1391, 0.1949, 0.4444], ["Cl", "4e", 0.2497, 0.7022, 0.4401], ["Cl", "4e", 0.3641, 0.038, 0.2499]], "relaxed_in": "r²SCAN+U (U = 1 eV on Ce)", "before_relaxation": {"source": "a calculated one from the Alexandria database", "space_group": "P2_1/c", "cell": {"a": 7.413, "b": 7.788, "c": 12.88, "beta": 124.14}, "sites": [["K", "4e", 0.2213, 0.0707, 0.7463], ["Na", "2a", 0, 0, 0], ["Ce", "2d", 0.5, 0, 0.5], ["Cl", "4e", 0.1452, 0.1958, 0.4447], ["Cl", "4e", 0.2489, 0.7063, 0.4401], ["Cl", "4e", 0.3652, 0.0386, 0.2529]]}}, "notes_on_the_results": {"notes": ["Through its 6 Cl, Na shares corners with 6 Ce. Through its 6 Cl, Ce shares corners with 6 Na. That count leaves out K.", "Another structure of this formula, one from the Materials Project in space group Fm-3m, lies 64 meV per atom above the crystal.", "The magnetic order is undecided, since the lowest states are too close to rank with confidence. The spins lie 7.3 Å or more apart and hardly couple, so they would be paramagnetic at all but the lowest temperatures.", "Occupations of the f shells' natural orbitals, out of 1 for each spin, with U = 1 eV on Ce: Ce, majority 1.00, 0.03 × 3, 0.01 × 3 and minority 0.02 × 3, 0.01 × 3, 0.00.", "The band gap is direct, at the zone-boundary point k = (0, 0.5, 0.5). Both edges of the gap belong to the majority spin. The valence bands are as high at Γ, to within 0.01 eV. Here k is in the reciprocal axes of the conventional cell."]}, "run_times": {"relaxation_and_ground_state": ["The learned potential PET-MAD, first guess at the structure, which DFT may not use (20 atoms): 13 s on 4 vCPUs (AMD EPYC).", "r²SCAN+U single point, 8 runs (20 atoms): from 27 s (12 k-points, light settings) to 2.0 min (18 k-points, spin-polarised) on 4 vCPUs (Intel Xeon), summing to 8.7 min.", "r²SCAN+U single point, 7 runs (spin-polarised): from 11 s (40 atoms, 9 k-points, light settings) to 2.5 min (20 atoms, 72 k-points) on 16 vCPUs, summing to 5.1 min.", "r²SCAN+U search for the lowest filling of the orbitals, 2 runs (20 atoms, 4 k-points, spin-polarised, light settings): 21 s to 3.2 min each on 4 vCPUs.", "r²SCAN+U relaxation (20 atoms, 18 k-points, spin-polarised, 5 steps): 2.3 min on 16 vCPUs (Intel Xeon).", "r²SCAN+U single point with band energies, 2 runs (20 atoms, 72 k-points, spin-polarised): 73 s (bands at 55 k-points) and 92 s (bands at 43 k-points) on 16 vCPUs (Intel Xeon).", "Together these used 3.6 vCPU-hours."]}}